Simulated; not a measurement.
{"series": "Responses to fields and strains: AlN with 4 Ca on cation sites and 4 Si on cation sites, in a cell of 48 formula units, as a film", "what_changes": "the strain", "about": "These values are gathered from the members' own records, and the series may have further members that aren't given here. A pair of members is compared in the methods that have both. The methods disagree on it if two put it in opposite orders, each by more than any stated margin, and it's otherwise too close to tell if one is within that margin. Signs are counted likewise. A percentage is null where the mean size is within the margin. Agreement between methods doesn't show that they're right.", "quantities": [{"quantity": "the wurtzite phase's static permittivity along c", "methods_and_checks": ["DFT, for one domain at 0 K, from structures that the learned potential PET-MAD proposed. Each functional has its own relaxations. Against measurements, the static permittivity of stress-free cells in r²SCAN+rVV10 had errors of −35 to +15% (9 values) in AlN and its alloys."], "members": [{"member": "-3%", "r²SCAN+rVV10": 9.57, "r²SCAN": 9.59, "PBEsol": 10.23, "LDA": 10.0}, {"member": "-2%", "r²SCAN+rVV10": 9.66, "r²SCAN": 9.68, "PBEsol": 10.33, "LDA": 10.1}, {"member": "-1%", "r²SCAN+rVV10": 9.79, "r²SCAN": 9.81, "PBEsol": 10.47, "LDA": 10.24}, {"member": "0%", "r²SCAN+rVV10": 9.95, "r²SCAN": 9.96, "PBEsol": 10.65, "LDA": 10.41}, {"member": "1%", "r²SCAN+rVV10": 10.12, "r²SCAN": 10.14, "PBEsol": 10.85, "LDA": 10.6}, {"member": "2%", "r²SCAN+rVV10": 10.3, "r²SCAN": 10.33, "PBEsol": 11.07, "LDA": 10.8}, {"member": "3%", "r²SCAN+rVV10": 10.47, "r²SCAN": 10.5, "PBEsol": 11.3, "LDA": 11.02}], "agreement": {"margin": 0.05, "all methods": {"on_each_member's_sign": {"agree": 7, "disagree": 0}, "on_each_pair's_order": {"agree": 21, "disagree": 0}}, "r²SCAN against r²SCAN+rVV10": {"on_each_member's_sign": {"agree": 7, "disagree": 0}, "on_each_pair's_order": {"agree": 21, "disagree": 0}, "mean_difference": 0.0214, "mean_absolute_difference_as_percent_of_the_mean_size": 0.2, "mean_absolute_difference_in_changes_between_members_as_percent_of_their_mean_size": 1.9}, "PBEsol against r²SCAN+rVV10": {"on_each_member's_sign": {"agree": 7, "disagree": 0}, "on_each_pair's_order": {"agree": 21, "disagree": 0}, "mean_difference": 0.72, "mean_absolute_difference_as_percent_of_the_mean_size": 7.2, "mean_absolute_difference_in_changes_between_members_as_percent_of_their_mean_size": 17.6}, "LDA against r²SCAN+rVV10": {"on_each_member's_sign": {"agree": 7, "disagree": 0}, "on_each_pair's_order": {"agree": 21, "disagree": 0}, "mean_difference": 0.473, "mean_absolute_difference_as_percent_of_the_mean_size": 4.7, "mean_absolute_difference_in_changes_between_members_as_percent_of_their_mean_size": 11.8}}}, {"quantity": "the wurtzite phase's e33, in C/m²", "methods_and_checks": ["DFT, for one domain at 0 K, from structures that the learned potential PET-MAD proposed. Each functional has its own relaxations. Against measurements, the constants e of stress-free cells in r²SCAN+rVV10 had errors of −13 to +24% (14 values) in AlN and its alloys."], "members": [{"member": "-3%", "r²SCAN+rVV10": 0.95, "r²SCAN": 0.9, "PBEsol": 1.01, "LDA": 1.09}, {"member": "-2%", "r²SCAN+rVV10": 1.13, "r²SCAN": 1.08, "PBEsol": 1.2, "LDA": 1.27}, {"member": "-1%", "r²SCAN+rVV10": 1.32, "r²SCAN": 1.27, "PBEsol": 1.39, "LDA": 1.47}, {"member": "0%", "r²SCAN+rVV10": 1.52, "r²SCAN": 1.46, "PBEsol": 1.59, "LDA": 1.67}, {"member": "1%", "r²SCAN+rVV10": 1.72, "r²SCAN": 1.66, "PBEsol": 1.8, "LDA": 1.87}, {"member": "2%", "r²SCAN+rVV10": 1.91, "r²SCAN": 1.86, "PBEsol": 2.01, "LDA": 2.08}, {"member": "3%", "r²SCAN+rVV10": 2.11, "r²SCAN": 2.06, "PBEsol": 2.24, "LDA": 2.31}], "agreement": {"margin": 0.015, "all methods": {"on_each_member's_sign": {"agree": 7, "disagree": 0}, "on_each_pair's_order": {"agree": 21, "disagree": 0}}, "r²SCAN against r²SCAN+rVV10": {"on_each_member's_sign": {"agree": 7, "disagree": 0}, "on_each_pair's_order": {"agree": 21, "disagree": 0}, "mean_difference": -0.0529, "mean_absolute_difference_as_percent_of_the_mean_size": 3.5, "mean_absolute_difference_in_changes_between_members_as_percent_of_their_mean_size": 0.9}, "PBEsol against r²SCAN+rVV10": {"on_each_member's_sign": {"agree": 7, "disagree": 0}, "on_each_pair's_order": {"agree": 21, "disagree": 0}, "mean_difference": 0.0829, "mean_absolute_difference_as_percent_of_the_mean_size": 5.4, "mean_absolute_difference_in_changes_between_members_as_percent_of_their_mean_size": 5.1}, "LDA against r²SCAN+rVV10": {"on_each_member's_sign": {"agree": 7, "disagree": 0}, "on_each_pair's_order": {"agree": 21, "disagree": 0}, "mean_difference": 0.157, "mean_absolute_difference_as_percent_of_the_mean_size": 10.3, "mean_absolute_difference_in_changes_between_members_as_percent_of_their_mean_size": 4.4}}}, {"quantity": "the wurtzite phase's d33 with its plane clamped, in pm/V", "methods_and_checks": ["DFT, for one domain at 0 K, from structures that the learned potential PET-MAD proposed. Each functional has its own relaxations. Against measurements, the constants d of stress-free cells in r²SCAN+rVV10 had errors of −22 to +28% (9 values) in AlN and its alloys."], "members": [{"member": "-3%", "r²SCAN+rVV10": 2.34, "r²SCAN": 2.22, "PBEsol": 2.66, "LDA": 2.72}, {"member": "-2%", "r²SCAN+rVV10": 2.97, "r²SCAN": 2.84, "PBEsol": 3.36, "LDA": 3.41}, {"member": "-1%", "r²SCAN+rVV10": 3.71, "r²SCAN": 3.56, "PBEsol": 4.2, "LDA": 4.22}, {"member": "0%", "r²SCAN+rVV10": 4.56, "r²SCAN": 4.41, "PBEsol": 5.18, "LDA": 5.19}, {"member": "1%", "r²SCAN+rVV10": 5.55, "r²SCAN": 5.4, "PBEsol": 6.35, "LDA": 6.33}, {"member": "2%", "r²SCAN+rVV10": 6.69, "r²SCAN": 6.54, "PBEsol": 7.75, "LDA": 7.69}, {"member": "3%", "r²SCAN+rVV10": 8.08, "r²SCAN": 7.89, "PBEsol": 9.51, "LDA": 9.43}], "agreement": {"margin": 0.05, "all methods": {"on_each_member's_sign": {"agree": 7, "disagree": 0}, "on_each_pair's_order": {"agree": 21, "disagree": 0}}, "r²SCAN against r²SCAN+rVV10": {"on_each_member's_sign": {"agree": 7, "disagree": 0}, "on_each_pair's_order": {"agree": 21, "disagree": 0}, "mean_difference": -0.149, "mean_absolute_difference_as_percent_of_the_mean_size": 3.1, "mean_absolute_difference_in_changes_between_members_as_percent_of_their_mean_size": 0.9}, "PBEsol against r²SCAN+rVV10": {"on_each_member's_sign": {"agree": 7, "disagree": 0}, "on_each_pair's_order": {"agree": 21, "disagree": 0}, "mean_difference": 0.73, "mean_absolute_difference_as_percent_of_the_mean_size": 15.1, "mean_absolute_difference_in_changes_between_members_as_percent_of_their_mean_size": 18.8}, "LDA against r²SCAN+rVV10": {"on_each_member's_sign": {"agree": 7, "disagree": 0}, "on_each_pair's_order": {"agree": 21, "disagree": 0}, "mean_difference": 0.727, "mean_absolute_difference_as_percent_of_the_mean_size": 15.0, "mean_absolute_difference_in_changes_between_members_as_percent_of_their_mean_size": 16.2}}}, {"quantity": "the wurtzite phase's thickness coupling kt², in %", "methods_and_checks": ["DFT, for one domain at 0 K, from structures that the learned potential PET-MAD proposed. Each functional has its own relaxations. Against measurements, the coupling of stress-free cells in r²SCAN+rVV10 had errors of −4 to +94% (7 values) in AlN and its alloys."], "members": [{"member": "-3%", "r²SCAN+rVV10": 2.6, "r²SCAN": 2.3, "PBEsol": 2.9, "LDA": 3.2}, {"member": "-2%", "r²SCAN+rVV10": 3.8, "r²SCAN": 3.5, "PBEsol": 4.2, "LDA": 4.6}, {"member": "-1%", "r²SCAN+rVV10": 5.4, "r²SCAN": 4.9, "PBEsol": 5.9, "LDA": 6.4}, {"member": "0%", "r²SCAN+rVV10": 7.3, "r²SCAN": 6.8, "PBEsol": 8.0, "LDA": 8.6}, {"member": "1%", "r²SCAN+rVV10": 9.6, "r²SCAN": 9.1, "PBEsol": 10.6, "LDA": 11.2}, {"member": "2%", "r²SCAN+rVV10": 12.3, "r²SCAN": 11.8, "PBEsol": 13.7, "LDA": 14.4}, {"member": "3%", "r²SCAN+rVV10": 15.5, "r²SCAN": 14.9, "PBEsol": 17.5, "LDA": 18.3}], "agreement": {"margin": 0.15, "all methods": {"on_each_member's_sign": {"agree": 7, "disagree": 0}, "on_each_pair's_order": {"agree": 21, "disagree": 0}}, "r²SCAN against r²SCAN+rVV10": {"on_each_member's_sign": {"agree": 7, "disagree": 0}, "on_each_pair's_order": {"agree": 21, "disagree": 0}, "mean_difference": -0.457, "mean_absolute_difference_as_percent_of_the_mean_size": 5.7, "mean_absolute_difference_in_changes_between_members_as_percent_of_their_mean_size": 2.2}, "PBEsol against r²SCAN+rVV10": {"on_each_member's_sign": {"agree": 7, "disagree": 0}, "on_each_pair's_order": {"agree": 21, "disagree": 0}, "mean_difference": 0.9, "mean_absolute_difference_as_percent_of_the_mean_size": 11.2, "mean_absolute_difference_in_changes_between_members_as_percent_of_their_mean_size": 12.7}, "LDA against r²SCAN+rVV10": {"on_each_member's_sign": {"agree": 7, "disagree": 0}, "on_each_pair's_order": {"agree": 21, "disagree": 0}, "mean_difference": 1.46, "mean_absolute_difference_as_percent_of_the_mean_size": 18.1, "mean_absolute_difference_in_changes_between_members_as_percent_of_their_mean_size": 16.4}}}, {"quantity": "the wurtzite phase's C33, in GPa", "methods_and_checks": ["DFT, for one domain at 0 K, from structures that the learned potential PET-MAD proposed. Each functional has its own relaxations. Against measurements, the stiffness of stress-free cells in r²SCAN+rVV10 had errors of −16 to +14% (19 values) in AlN and its alloys."], "members": [{"member": "-3%", "r²SCAN+rVV10": 408.0, "r²SCAN": 405.0, "PBEsol": 381.0, "LDA": 400.0}, {"member": "-2%", "r²SCAN+rVV10": 382.0, "r²SCAN": 380.0, "PBEsol": 356.0, "LDA": 373.0}, {"member": "-1%", "r²SCAN+rVV10": 357.0, "r²SCAN": 356.0, "PBEsol": 331.0, "LDA": 347.0}, {"member": "0%", "r²SCAN+rVV10": 333.0, "r²SCAN": 332.0, "PBEsol": 307.0, "LDA": 321.0}, {"member": "1%", "r²SCAN+rVV10": 309.0, "r²SCAN": 308.0, "PBEsol": 283.0, "LDA": 296.0}, {"member": "2%", "r²SCAN+rVV10": 285.0, "r²SCAN": 285.0, "PBEsol": 260.0, "LDA": 271.0}, {"member": "3%", "r²SCAN+rVV10": 261.0, "r²SCAN": 262.0, "PBEsol": 235.0, "LDA": 245.0}], "agreement": {"margin": 1.5, "all methods": {"on_each_member's_sign": {"agree": 7, "disagree": 0}, "on_each_pair's_order": {"agree": 21, "disagree": 0}}, "r²SCAN against r²SCAN+rVV10": {"on_each_member's_sign": {"agree": 7, "disagree": 0}, "on_each_pair's_order": {"agree": 21, "disagree": 0}, "mean_difference": -1.0, "mean_absolute_difference_as_percent_of_the_mean_size": 0.4, "mean_absolute_difference_in_changes_between_members_as_percent_of_their_mean_size": 2.3}, "PBEsol against r²SCAN+rVV10": {"on_each_member's_sign": {"agree": 7, "disagree": 0}, "on_each_pair's_order": {"agree": 21, "disagree": 0}, "mean_difference": -26.0, "mean_absolute_difference_as_percent_of_the_mean_size": 7.8, "mean_absolute_difference_in_changes_between_members_as_percent_of_their_mean_size": 0.9}, "LDA against r²SCAN+rVV10": {"on_each_member's_sign": {"agree": 7, "disagree": 0}, "on_each_pair's_order": {"agree": 21, "disagree": 0}, "mean_difference": -11.7, "mean_absolute_difference_as_percent_of_the_mean_size": 3.5, "mean_absolute_difference_in_changes_between_members_as_percent_of_their_mean_size": 5.4}}}]}